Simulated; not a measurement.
{"film": "amorphous In–Ga–Zn oxide (In:Ga:Zn = 3:1:2)", "defect": "one added H", "method": "Plane-wave PAW DFT in VASP 6.6.1, with the potentials In_d, Ga_d_GW, Zn, O and H, at 450 eV, in a periodic amorphous cell of about 72 metal atoms, made self-consistent at the one k-point (¼, ¼, ¼). Each run begins with a rough one in PBEsol, which in a charged cell gives a BRMIX warning, as it starts from neutral atoms. Every run is a single point at a structure that r²SCAN relaxed in our DFT code, in a cell that a learned potential had quenched. A defect's structure is a minimum from a search about one site. It needn't be the lowest there, nor its charge the stable one. The cell has one defect for about 100 O, and a uniform background cancels any charge. Its O are matched to the perfect film's by the least movement, which also names any vacant site, and a distance from the defect is from the nearest of that site and its H. r²SCAN and LAK are meta-GGAs, and HSE06 is a screened hybrid. A quadrupole coupling, as NMR sees it, is C_Q = eQV_zz/h, where V_zz is the largest principal value in size of the electric field gradient at the nucleus, with the atoms at rest and no spin. η is that tensor's asymmetry, from 0 to 1, and near 1 the sign of C_Q means little. Q is 2.85783 for ²H, −25.58 for ¹⁷O, 772 for ¹¹⁵In, 107 for ⁷¹Ga and 122 for ⁶⁷Zn, in mb (Pyykkö, Mol. Phys. 116, 1328, 2018), the last good to 8%. The cores are frozen, so their polarisation is left out. The atoms described are any H, any hydroxyl's O, the nearest metal to any H on metal and, where electrons are trapped, the nearby metal or pair of metals whose spheres gain most s electrons in r²SCAN. Beside an H, those must also match the metals that hold the electrons in our DFT code. If that leaves no O or no metal, the most changed one is added, which is that within 4 Å whose 1s level the defect moves most, up or down. In, Ga and Zn count as bonded to O within 2.65, 2.35 and 2.5 Å, and to H within 2.45, 2.2 and 2.25, and H to O within 1.3.", "film's_making": "The film is modelled by 7 cubic, periodic and stoichiometric cells of 168 atoms, with no surface and no hydrogen of their own. A learned potential cooled each from a melt, at 10 K/ps from 1,900 to 700 K, at no pressure. 1 more of this film's cells was dropped for beginning to crystallise. r²SCAN relaxed the cells to zero pressure, though a cube keeps a shear stress of about 1 GPa, and aged them: it put a vacancy (neutral, and +2) or a proton at each O, or a hydride beside each metal atom, relaxed, undid that and relaxed again, and kept any form that was over 0.04 eV lower with no O–O or metal–metal bond. A wider search can still find lower ones. A sputtered or ALD film isn't made so, and its structure may differ.", "known_errors": "Against PySCF's r²SCAN with all electrons in 11 small molecules, the gradients at In, Ga and Zn were on average 10 to 12% too small with the usual potentials, and 2 to 4% with semicore ones, which free the next s and p shells. With either they were about 4% too small at O, and 3% too large at H. In four cells of amorphous InGaZnO₄, semicore potentials raised In's by 10%, Ga's by 9% and Zn's by 4%. No value here is corrected for that. In five defects' cells with the usual potentials, a cutoff of 600 eV or four k-points moved an element's in r²SCAN by under 1% on average. No larger cell was tried, and no second code has repeated a film.", "lab_check": "Against seven measured couplings of Zn, Ga and O in crystalline oxides and hydroxides, r²SCAN's median miss was 20%, which misses our bar of 15%, LAK's 20% and HSE06's 18%. r²SCAN's were 20 to 26% too small at three Ga, 43% at the one Zn, and up to 17% too large at three O. With semicore potentials, which we tried afterwards, its median miss was 18%. We found none at In or H, or in a film.", "series": "Quadrupole couplings: added H atoms in amorphous In–Ga–Zn oxide (In:Ga:Zn = 3:1:2)", "cell": {"name": "cell 2, site 148", "atoms_with_no_defect": "In36 Ga12 Zn24 O96", "side_Å": 12.87, "film's_density_g/cm³": 6.19}, "charge": "−1", "hydrogen_is": "a hydroxyl", "atoms_within_4_Å_of_the_defect_or_described_below,_by_their_numbers_in_this_cell,_xyz_in_Å": "H 168: 0.00 0.00 0.00; O 162: -0.30 0.83 -0.44; O 144: 0.27 -1.05 1.29; Zn 61: -1.33 1.40 1.21; Ga 39: 1.22 1.97 -0.50; Zn 67: 0.39 -0.14 -2.65; O 149: 1.97 0.63 -1.80; O 148: -2.50 -0.25 1.21; In 21: 0.76 -2.70 0.04; Ga 37: -1.37 -1.60 1.87; O 135: 2.45 1.25 0.76; O 128: 0.07 -2.08 -2.01; In 18: 1.71 0.24 2.47; O 161: -0.26 1.25 2.85; Zn 48: 3.14 -0.24 -0.46; O 105: 2.70 -1.92 0.25; O 160: -2.25 2.61 0.00; O 117: 0.52 3.35 0.90; O 166: -1.83 -2.95 0.69; O 79: -0.89 1.25 -3.31; In 7: -2.51 1.78 -2.09; In 11: -3.61 -1.58 -0.05; O 130: 1.38 3.32 -1.71", "about_this_form": ["In r²SCAN this form's highest filled level lies over the conduction edge or within 0.3 eV of it, so in a larger cell the band may take its electrons.", "Its H is bonded as at charge +1, and metals nearby trap the two further electrons. Except in Ga-rich films with no In, such forms nearly always lie over their site's form at +1 in HSE06, even with the Fermi level at the conduction edge.", "The film doesn't go back once this defect is undone, so its changes include a lasting rearrangement."], "nuclei": [{"nucleus": "²H of atom 168", "is": "a hydroxyl's H", "neighbours_(and_how_many_O_each_metal_has)": "nearest O at 0.989 and 1.69 Å; its O has Ga at 1.91 Å (5 O), Zn at 2.02 Å (4 O)", "C_Q_MHz": {"r²SCAN": 0.22, "LAK": 0.218, "HSE06": 0.221}, "η": {"r²SCAN": 0.03, "LAK": 0.03, "HSE06": 0.03}}, {"nucleus": "¹⁷O of atom 162", "is": "a hydroxyl's O", "neighbours_(and_how_many_O_each_metal_has)": "Ga at 1.91 Å (5 O), Zn at 2.02 Å (4 O); H at 0.989 Å", "from_the_defect_Å": 0.99, "in_the_perfect_film": "Ga at 1.86 Å (5 O), Zn at 1.98 Å (4 O), Zn at 2.16 Å (5 O), In at 2.21 Å (5 O)", "moved_from_there_Å": 0.39, "in_the_perfect_film_in_r²SCAN": {"C_Q_MHz": -3.1, "η": 0.8}, "C_Q_MHz": {"r²SCAN": -4.91, "LAK": -5.21, "HSE06": -4.95}, "η": {"r²SCAN": 0.28, "LAK": 0.3, "HSE06": 0.28}}, {"nucleus": "¹¹⁵In of atom 7", "is": "a metal with a share of the trapped electrons", "neighbours": "O at 2.09, 2.23 and 2.27 Å; nearest metal In at 2.90 Å", "from_the_defect_Å": 3.72, "in_the_perfect_film": "O at 2.07, 2.14, 2.21, 2.22 and 2.23 Å; nearest metal Zn at 3.12 Å", "moved_from_there_Å": 0.44, "s_electrons_gained_in_r²SCAN": 0.2, "in_the_perfect_film_in_r²SCAN": {"C_Q_MHz": -246, "η": 0.71}, "C_Q_MHz": {"r²SCAN": -284, "LAK": -287, "HSE06": -305}, "η": {"r²SCAN": 0.4, "LAK": 0.45, "HSE06": 0.41}}], "other_atoms_within_4_Å": {"columns": "the atom (and its neighbours), its distance from the defect in Å, C_Q in MHz in the perfect film in r²SCAN, the same here in r²SCAN, LAK and HSE06, and η here in r²SCAN", "rows": ["O 144 (In2Ga) 1.69 4.61 4.21 4.02 4.39 0.41", "Zn 61 (4 O) 2.28 -15.5 -21.2 -21.6 -22.3 0.23", "Ga 39 (5 O) 2.38 12.1 -19.6 -19.9 -20.2 0.24", "Zn 67 (4 O, was 5 O) 2.69 6.5 19.5 20.1 20.0 0.43", "O 149 (GaZn3) 2.74 -2.15 -2.18 -2.05 -2.24 0.26", "O 148 (In2GaZn) 2.79 2.93 3.37 3.22 3.47 0.26", "In 21 (5 O) 2.81 -172 -165 -163 -174 0.64", "Ga 37 (4 O) 2.82 12.7 -10.8 -10.8 -11.2 0.92", "O 135 (InGaZn2) 2.85 -2.10 -2.04 -1.96 -2.19 0.36", "O 128 (In3Zn) 2.90 -1.33 1.66 1.55 1.75 0.76", "In 18 (6 O) 3.02 -251 -265 -264 -279 0.44", "O 161 (In3Zn) 3.12 2.34 2.14 2.04 2.16 0.66", "Zn 48 (4 O) 3.19 -21.9 20.6 21.1 -21.3 0.98", "O 105 (In2Zn) 3.32 4.95 5.31 4.96 5.55 0.51", "O 160 (In2Zn2) 3.44 -2.12 -2.25 -2.08 -2.23 0.24", "O 117 (In2GaZn) 3.50 1.93 -1.93 -1.84 -2.01 0.89", "O 166 (In2Ga) 3.54 -3.13 -2.58 -2.39 -2.77 0.88", "O 79 (InGaZn) 3.65 -4.03 -3.48 -3.29 -3.63 0.96", "In 11 (6 O) 3.94 -245 -190 -189 -197 0.85", "O 130 (In2Ga) 3.98 5.08 5.68 5.36 5.91 0.40"]}, "run_times": ["r²SCAN ground state, with core levels and field gradients, in VASP, 2 runs (168 to 169 atoms): 549 to 618 s each on 16 vCPUs (AMD EPYC, Intel Xeon).", "LAK ground state, with core levels and field gradients, in VASP (169 atoms): 941 s on 16 vCPUs (AMD EPYC).", "HSE06 ground state, with core levels and field gradients, in VASP (169 atoms): 2,563 s on 16 vCPUs (AMD EPYC)."]}